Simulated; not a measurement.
{"formula": "Rh2NiGe", "space_group": "Fmmm", "property": "optical response and colour of a metal", "method": {"name": "r²SCAN", "program": "dft", "known_error": "In our tests on 21 metals, its reflectance near 633 nm missed the measured one by 4 percentage points in the median, but by 19 to 28 in copper, TiN and AuAl₂, and in an earlier test by 38 in VN."}, "notes": ["The spectrum is that of independent particles, without local fields or spin–orbit coupling. The free electrons' damping isn't calculated, but taken as 0.1 eV. The transitions between bands are smeared by 0.1 eV, and their lifetimes, which would smooth peaks and dips, are left out.", "A reflectance is a flat surface's at normal incidence, and the colour is that of its mirror reflection in daylight. They and ε are means over polarisations. The film is free-standing and has that mean ε, and the sunlight is AM1.5G. The sphere is far smaller than the wavelength, and a value for a range is a mean over photon energy.", "These are the figures of the magnetic order that is given, and can change much with that order. The plasma energy and colour can be far off if the moments are false.", "The lowest plasmon is taken as the first energy at which ε₁ rises through zero with an ε₂ under 2, or under 5 if that zero is sharp. The strongest peak of energy loss can lie far higher. Over 8 eV ε₁ often grazes zero, so the plasmon can be many eV wide, and another zero could have counted. Its energy hasn't been tested against measurement.", "The remaining notes are on the crystal's structure and ground state.", "r²SCAN can give a metal moments that are too large, or that the real one lacks, and can choose the wrong order."], "caution": "The crystal's structure or ground state is in some doubt; see the notes after the results.", "values": {"unscreened_plasma_energy_of_free_electrons_eV": 3.43, "least_unscreened_plasma_energy_over_polarisations_eV": 3.08, "polarisation_of_plasmon_and_onset": "along a", "lowest_plasmon_eV": 17.4, "interband_onset_eV": null, "reflectance_percent": {"450 nm": 59, "550 nm": 59, "633 nm": 61, "650 nm": 61}, "permittivity_at_633_nm": {"ε1": -1.0, "ε2": 30}, "interband_ε2": {"0.5 eV": 64, "0.75 eV": 50, "1 eV": 41, "1.25 eV": 37, "1.5 eV": 34, "2 eV": 29, "3 eV": 16, "5 eV": 8.0}, "plasmonic_quality_−ε1/ε2_at_633_nm": 0.03, "colour_CIELAB": {"L*": 81, "a*": 1, "b*": 1, "C*": 1}, "sunlight_absorbed_by_an_opaque_piece_percent": 39, "daylight_through_a_10_nm_film_percent": 17, "width_of_hyperbolic_range_eV": 0.0, "absorption_of_a_small_sphere_in_water_um2_per_um3": {"400 to 700 nm": 12, "700 to 1350 nm": 3.8}, "mean_interband_ε2_from_800_to_2500_nm": 43}, "structure": {"cell": {"a": 6.733, "b": 7.802, "c": 7.916}, "sites": [["Rh", "8f", 0.25, 0.25, 0.25], ["Rh", "8g", 0.2061, 0, 0], ["Ni", "8h", 0, 0.2804, 0], ["Ge", "8i", 0, 0, 0.2701]], "relaxed_in": "r²SCAN", "starting_structure": "a calculated one from the Alexandria database"}, "ground_state": {"method": "r²SCAN", "program": "dft", "energy_above_hull_meV_per_atom": 61, "magnetic_order": "ferromagnetic", "kind_of_order_is_decided_in_this_method": false}, "notes_on_the_results": {"notes": ["The free electrons' plasma energy is 3.43 eV (3.8 along a, 3.4 along b and 3.1 along c). The plasmon is given for light polarised along a, where the crystal conducts best. That polarisation's ε₁ first rises through zero at 0.65 eV, but with an ε₂ of 55 that is too damped to count as a plasmon. The lowest zero that is sharp, or has little loss, is the plasmon at 17.40 eV.", "For light polarised along a, the ε₂ of the transitions between bands is already over 1 at 0.3 eV, the lowest energy that is looked at, so no onset is given. A clear window, in which it stays under 1 just above the plasmon, is looked for only where the plasmon lies under 5 eV.", "At 633 nm, by axis, ε is −6.0 + 31i along a, −1.7 + 30i along b and 4.6 + 28i along c. Depending on the polarisation, it reflects 64% along a, 61% along b and 57% along c, a contrast of 7 points.", "The absorption of a small sphere of it in water has no strong, clear peak between 0.5 and 5 eV, but rises to 59 μm² per μm³ by 5 eV. The sphere's plasmon needs ε₁ near −3.5 and a small ε₂.", "From 1.70 eV to 2.47 eV, ε₁ is negative for one polarisation and positive for another, and that is the widest of several such stretches. But to count as hyperbolic it has to be larger in size than ε₂ in both, and no such range is 0.05 eV wide. Within that stretch it comes nearest at 1.93 eV, where ε is −5.8 + 32i along a, −1.6 + 31i along b and 5.0 + 28i along c.", "The remaining notes are on the crystal's structure and ground state.", "Another structure of this formula, one built by analogy with a form of Rh₂MnGe, in space group Fm-3m, lies 27 meV per atom below the crystal.", "The magnetic order is undecided, since the lowest states are too close to rank with confidence."]}, "run_times": {"this_property": ["r²SCAN single point with independent-particle optics (8 atoms, 10×10×10 k-mesh, 133 bands, k·p interpolation between the k-points, spin-polarised): 86 s on 16 vCPUs (AMD EPYC)."]}}